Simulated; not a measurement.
{"molecule": "PMe3", "what": "The cross section and rate for the ionisation of trimethylphosphine by electrons, with its polarisability, in the gas", "formula": "C3H9P", "ligands": {"Me": "methyl"}, "about": "Each species is calculated as one molecule in vacuum, in its lowest form found. Molecules are chosen to fill series, and some have never been made.", "series": ["The ions of MMe3, in the gas", "The ions of PMe2X, in the gas", "The ions of PX3, in the gas", "The ions of PH₃₋ₙMeₙ, in the gas", "The ions of PMeₙ, in the gas", "The ions of PMe₃₋ₙ(iPr)ₙ, in the gas", "The ions of PMe₃₋ₙ(NCO)ₙ, in the gas", "The ions of PMe₃₋ₙ(NHMe)ₙ, in the gas", "The ions of PMe₃₋ₙ(SMe)ₙ, in the gas"], "method": {"structure": "The lowest form found of the neutral, a singlet, from starts that the learned potential OrbMol-v2 proposed. It was relaxed in ωB97X-D3(BJ), in PySCF.", "cross_section": "The binary-encounter-Bethe (BEB) model of Kim and Rudd (Phys. Rev. A 50, 3954), a formula with no fitted constant, on the binding and kinetic energies of Hartree–Fock orbitals from PySCF 2.15.1. Those are in def2-TZVP. The level with the largest share (96%) of the orbital that ωB97X-D3(BJ)'s ion lacks is moved to ωB97M-V's vertical ionisation energy, as is any that lies above that, and the others keep Hartree–Fock's energies, which are often too deep. The rates depend strongly on those levels, so they're rougher than the peak. It's the total over all the ions that a collision gives, but leaves out excitation followed by autoionisation. Orbitals of like energies are listed together. Atoms beyond Ne have that basis uncontracted, and SBKJC core potentials, after Huo and Kim (Chem. Phys. Lett. 319, 576). Ionisation from those cores is left out.", "on_G₀W₀'s_levels": "The same sum, on ωB97X-D3(BJ)'s orbitals in that basis, with their binding energies from PySCF's G₀W₀ (density-fitted, by analytic continuation), and with no level moved. Each estimates a band of the photoelectron spectrum, without spin–orbit coupling, though beyond about 20 eV a real band often breaks up into satellites. Levels that DFT puts deeper than 40 eV only keep DFT's energies, and are marked so. A level's make-up is Löwdin's, in the free atoms' orbitals.", "dipole_and_polarisability": "ωB97M-V without its VV10 term, in PySCF, with all electrons in x2c-TZVPPall and diffuse functions. The polarisability is the electronic part alone, from the dipole in small static fields."}, "checks_against_measurements": ["On 13 measured peak cross sections of main-group molecules (etchants, CO2 and halides of Si, Ga, Ge and Sn), BEB on Hartree–Fock's levels is off by a mean of 1.54 Å² (20.6%), and it misses the limits that were set beforehand (20% in values, 50% in their differences, and 85% of those with the right sign). Its mean signed error is -9.8%, and its largest is 3.71 Å². Its differences between related molecules are 38% off, and 10 of the 11 that are clearly not zero have the right sign. On those 13, BEB on G₀W₀'s levels is off by 22.7%, and misses the limits too. On 7 more (alcohols, oxides of nitrogen and C2H2), which are too few to judge, the two are off by 12.5% and 20.6%, or 16.1% and 19.5% with a rough value for SiMe4.", "The rates, and the cross sections away from the peak, aren't checked.", "On 240 measured photoelectron bands up to 20 eV, of 50 small closed-shell molecules with no metal (matched in order), G₀W₀ is off by a mean of 0.24 eV (1.6%) and at most 1.0 eV, which passes the limit of 3% that was set beforehand. On 58 measured first bands of closed shells, many with heavy atoms, G₀W₀ is off by a mean of 0.15 eV (1.3%) and at most 0.5 eV, which passes the limit of 3% that was set beforehand. Radicals' aren't checked.", "On 16 measured polarisabilities (of hydrides, halides, three metallocenes and OsO4), ωB97M-V is off by a mean of 0.31 Å³ (3.6%), which passes the limit of 6% that was set beforehand, as do its trends. It had no case like this one, so this counts as unchecked."], "vertical_ionisation_energy_eV": {"ωB97M-V": 8.52, "PBE0-D3(BJ)": 8.36, "r²SCAN-D4": 8.29, "B2GP-PLYP-D3(BJ)": 8.45, "CCSD(T)": 8.59}, "Hartree–Fock_orbitals_[binding_eV,kinetic_eV,electrons]": [[8.9, 19.7, 2, "moved to the ionisation energy"], [12.3, 29.0, 4], [14.5, 27.4, 2], [14.9, 26.3, 4], [15.7, 24.0, 4], [16.2, 22.5, 2], [19.3, 21.3, 2], [25.3, 33.5, 4], [27.7, 25.2, 2], [305.3, 435.9, 6]], "BEB_cross_section_Å²": {"10 eV": 0.384, "12 eV": 0.884, "15 eV": 1.98, "20 eV": 4.82, "30 eV": 8.9, "50 eV": 12.1, "70 eV": 12.6, "100 eV": 12.0, "200 eV": 9.27, "500 eV": 5.31, "1000 eV": 3.19}, "its_peak": {"eV": 69, "Å²": 12.6}, "BEB_rate_coefficient_for_Maxwellian_electrons_m³_per_s": {"kT = 2 eV": {"value": 4.8e-16, "with_the_methods'_highest_and_lowest_ionisation_energies": [4.7e-16, 5.6e-16]}, "kT = 3 eV": {"value": 3.2e-15, "with_the_methods'_highest_and_lowest_ionisation_energies": [3.1e-15, 3.5e-15]}, "kT = 5 eV": {"value": 1.8e-14, "with_the_methods'_highest_and_lowest_ionisation_energies": [1.8e-14, 1.9e-14]}, "kT = 10 eV": {"value": 9.1e-14, "with_the_methods'_highest_and_lowest_ionisation_energies": [9e-14, 9.3e-14]}}, "on_G₀W₀'s_levels": {"G₀W₀_levels_[binding_eV,kinetic_eV,electrons,make-up]": [[8.7, 20.5, 2, "64% P 3p"], [11.7, 29.6, 4, "61% C 2p, 20% P 3p"], [13.7, 28.1, 2, "58% C 2p, 40% H 1s"], [14.0, 26.8, 4, "59% C 2p, 36% H 1s"], [14.8, 24.3, 4, "59% C 2p, 31% H 1s"], [15.2, 22.6, 2, "58% C 2p, 32% H 1s"], [17.6, 22.2, 2, "43% C 2p, 29% P 3s"], [22.4, 34.4, 4, "52% C 2s, 37% H 1s"], [24.0, 25.0, 2, "43% C 2s, 25% H 1s"], [279.4, 435.5, 6, "99% C 1s", "DFT's"]], "BEB_cross_section_Å²": {"10 eV": 0.32, "12 eV": 0.858, "15 eV": 2.24, "20 eV": 5.53, "30 eV": 10.0, "50 eV": 13.3, "70 eV": 13.7, "100 eV": 13.1, "200 eV": 10.0, "500 eV": 5.71, "1000 eV": 3.42}, "its_peak": {"eV": 67, "Å²": 13.8}, "BEB_rate_coefficient_for_Maxwellian_electrons_m³_per_s": {"kT = 2 eV": 4.8e-16, "kT = 3 eV": 3.4e-15, "kT = 5 eV": 2.1e-14, "kT = 10 eV": 1e-13}, "agreement": "Its first level, at 8.68 eV, is 2% above ωB97M-V's vertical ionisation energy. Its peak is 10% above that on Hartree–Fock's levels, and its rate at kT = 3 eV is 7% above theirs."}, "in_ωB97M-V": {"dipole_moment_D": 1.19, "mean_polarisability_Å³": 10.2}, "atoms_in_ωB97X-D3(BJ)_Å": "P 0.000 0.000 0.000; C 0.619 0.189 1.721; H -0.046 -0.292 2.458; H 1.622 -0.258 1.803; H 0.708 1.258 1.966; C -0.287 -1.817 -0.020; H -0.887 -2.152 0.842; H 0.679 -2.343 -0.008; H -0.809 -2.097 -0.948; C -1.730 0.577 0.237; H -2.227 0.069 1.080; H -2.309 0.392 -0.681; H -1.735 1.662 0.423", "run_times": ["ωB97X-D3(BJ) relaxations of a neutral species, with its vibrations, and its single points in four functionals and with spin–orbit coupling, and its ions at that structure, its Hartree–Fock orbitals and its dipole in small fields, in PySCF (13 atoms): 248 s on 4 vCPUs (AMD EPYC).", "ωB97X-D3(BJ) single points of a neutral and its cation, with the neutral's Hartree–Fock orbitals and G0W0 levels, in PySCF (13 atoms): 49 s on 4 vCPUs (AMD EPYC)."]}